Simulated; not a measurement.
{"formula": "MgZn3Se4", "space_group": "P-43m", "property": "a dopant's or impurity's charge states, levels and formation energy", "of": {"defect": "Y on Mg's site"}, "series": ["Guests on Mg's site in MgZn3Se4 (P-43m)", "Y on Mg's site in different crystals"], "results": {"r²SCAN": {"method": {"name": "r²SCAN supercell at one k-point, searched from several starting structures in PBEsol, corrected for its size, and set against HSE06's band edges, with the energies of the states that are stable or nearly so from a larger supercell of 96 atoms", "program": "VASP 6.6.1 for the supercells and the alignment of the band edges, and our DFT code for the host's permittivities, gap in HSE06 and competing phases, with our own scripts for the search, the relaxations and the size correction", "known_error": "As it's run here, 16 levels of single donors were 0.12 eV from measured ones on average, or 39% of their mean depth. It gave no value for 4 more, which may be the harder ones. The tests of the method as it's run here weren't blind: the calculation, and our rules for which values count, were refined after results on those cases had been seen, though nothing was fitted to them. With earlier builds and no larger supercell, a blind test missed our pass mark on 20 donors, whose depths were 0.15 eV from measured ones on average (75% of the mean depth). Formation energies were checked only for 8 interstitial 3d metals in Si, and were 0.43 eV (16%) from measured ones on average, and mostly too low.", "formation_energies": "They are VASP's, all lowered by 0.03 eV, which is our DFT code's difference from it on single points at a charge of +1, each with its own elements. That is because VASP's PAW files here are lighter."}, "values": {"host_band_gap_in_HSE06_eV": 2.64, "stable_charges": [1, 0], "transition_levels": [{"charges": "+1/0", "rests_on": "a hydrogen-like model with r²SCAN's band mass", "above_valence_band_eV": 2.61, "below_conduction_band_eV": 0.03, "kind": "shallow donor"}], "formation_energy_with_fermi_level_at_valence_band_top_eV": {"+1": -0.49, "0": 2.12, "-1": 5.22}, "formation_energy_with_fermi_level_in_mid_gap_eV": 0.83, "growth_for_these_energies": {"favours_the_defect": "most", "chemical_potentials_from_elements_at_0_K_eV": {"Y": -2.95, "Mg": -1.24}, "in_equilibrium_with": ["the phases into which the crystal would decompose, in its place", "elemental Zn", "solid ZnSe from the Materials Project", "solid MgSe from the Materials Project", "solid Y₂Se₃ from the Materials Project"]}}, "bader_charges": {"method": "Bader's partition of r²SCAN's density in our DFT code, on VASP's structures and spins, in units of e. They are usually much smaller than formal charges.", "by_the_cell's_charge": {"+1": {"guest": 1.95, "atom_that_it_replaces": 1.64, "nearest_neighbours": [{"element": "Se", "count": 4, "mean_charge": -1.0, "in_the_perfect_crystal": -1.04}]}}}, "second_code": {"method": "Our DFT code repeated the stable states in r²SCAN as single points on VASP's structures and spins, with its own PAW files and its own energies of the elements. It then searched each for a lower electronic state, with the spin free and the atoms held. The structures, the band edges, any change in a larger supercell and any hydrogen-like estimate are taken from the first calculation, so those aren't checked.", "formation_energy_from_the_elements_in_mid_gap": {"VASP_eV": -0.84, "dft_eV": -0.87, "difference_as_percent": -3.3}, "search_by_charge": {"+1": "It found no state more than 0.05 eV lower."}}}, "HSE06": {"method": {"name": "HSE06 supercell at one k-point, with the atoms relaxed from where r²SCAN left them after a search in PBEsol, and corrected for its size, with r²SCAN's changes of energy in a larger supercell of 96 atoms", "program": "Our DFT code, after the semilocal runs in VASP 6.6.1, with our own scripts for the search, the relaxations and the size correction", "known_error": "As it's run here, 19 levels of single donors were 0.10 eV from measured ones on average, or 32% of their mean depth. It gave no value for 1 more, which may be the harder ones. The tests of the method as it's run here weren't blind: the calculation, and our rules for which values count, were refined after results on those cases had been seen, though nothing was fitted to them. With an earlier build of VASP, no larger supercell and the atoms held, a blind test missed our pass mark on 20 donors, whose depths were 0.13 eV from measured ones on average (59% of the mean depth)."}, "values": {"host_band_gap_eV": 2.64, "stable_charges": [1, 0], "transition_levels": [{"charges": "+1/0", "rests_on": "a hydrogen-like model with r²SCAN's band mass", "above_valence_band_eV": 2.61, "below_conduction_band_eV": 0.03, "kind": "shallow donor"}]}}, "DD-RSH-CAM": {"method": {"name": "DD-RSH-CAM supercell at one k-point, with the atoms relaxed from where r²SCAN left them after a search in PBEsol, and corrected for its size, with r²SCAN's changes of energy in a larger supercell of 96 atoms", "program": "Our DFT code, after the semilocal runs in VASP 6.6.1, with our own scripts for the search, the relaxations and the size correction", "known_error": "As it's run here, 20 levels of single donors were 0.15 eV from measured ones on average, or 50% of their mean depth, and mostly too deep. The tests of the method as it's run here weren't blind: the calculation, and our rules for which values count, were refined after results on those cases had been seen, though nothing was fitted to them. With an earlier build of VASP, no larger supercell and the atoms held, a blind test missed our pass mark on 17 donors, whose depths were 0.19 eV from measured ones on average (79% of the mean depth)."}, "values": {"host_band_gap_eV": 3.37, "stable_charges": [1, 0], "transition_levels": [{"charges": "+1/0", "rests_on": "a hydrogen-like model with r²SCAN's band mass", "above_valence_band_eV": 3.34, "below_conduction_band_eV": 0.03, "kind": "shallow donor"}]}}}, "agreement": "The functionals r²SCAN, HSE06 and DD-RSH-CAM agree that this defect can turn positive (a donor level), and that it is stable at a charge of +1 and 0. A level counts here however deep it is, and needn't dope the crystal. The one level that can be compared is (+1/0): r²SCAN, HSE06 and DD-RSH-CAM make it shallow by the same hydrogen-like model, and differ by under 1% of the gap. These results aren't independent: the hybrids start from r²SCAN's structures and spins, or from each other's, and try no other charge, and r²SCAN takes HSE06's band edges.", "formation_energy_from_the_elements_in_mid_gap": {"about": "The guest comes from its element at 0 K, and any atom that it replaces returns to its own, so no compound limits their chemical potentials. The Fermi level is in the middle of HSE06's gap, and each method has its own lowest charge there. The elements have r²SCAN's structures and magnetic orders in each method, but for weak moments and moves worth under 0.05 eV, and any change that r²SCAN found in a larger supercell is added in each. Unless it's noted otherwise, the r²SCAN and rev-vdW-DF2 values are VASP's, shifted by our DFT code's difference from it on single points in r²SCAN. The HSE06 value comes from the same code and supercells as its levels, with no dispersion forces. The rev-vdW-DF2 value comes from single points in VASP on r²SCAN's structures and spins, at each charge within 0.5 eV of the lowest in r²SCAN. HSE06's and rev-vdW-DF2's formation energies haven't been checked against measurements. HSE06's value rests on elemental Y, and a hybrid is poorly suited to a metal with partly filled d bands.", "r²SCAN": {"program": "VASP, shifted towards our DFT code", "charge": 1, "energy_eV": -0.87}, "HSE06": {"program": "our DFT code", "charge": 1, "energy_eV": -0.93, "by_charge_with_fermi_level_at_valence_band_top_eV": {"+1": -2.25}}, "rev-vdW-DF2": {"program": "VASP, shifted towards our DFT code", "charge": 1, "energy_eV": -0.63}, "agreement": {"on_the_sign": "they agree", "spread_eV": 0.3, "spread_as_percent_of_the_mean_size": 37}}, "explaining_quantities": {"about": "These are for the first supercell, and the charges that came out stable, except those whose energy is only an estimate. Each functional relaxes from the last one's structure, and stops once it's predicted to gain under 8 meV more (16 in r²SCAN, after its first step), so distances may be a few hundredths of an Å off its own minimum, or still the last one's. One k-point can split bonds that should be equal, by as much as 6% for a soft centre in a narrow gap, and so a splitting of that size doesn't show a real distortion. A guest's move off its site may be false too. Orbitals are Kohn–Sham ones at the supercell's one k-point, which misses the band edges, and count from that functional's own valence-band top with no correction for the cell's charge, so they aren't transition levels. The nearest atoms needn't all be bonded.", "host_band_edges_on_r²SCAN's_structure_with_the_mean_potentials_aligned": {"r²SCAN": {"valence_band_top_eV": 0.0, "conduction_band_bottom_eV": 2.12}, "HSE06": {"valence_band_top_eV": -0.35, "conduction_band_bottom_eV": 2.29}}, "host_static_permittivity_in_r²SCAN_principal_values": [8.8, 8.8, 8.8], "r²SCAN": {"moments_and_shares": "within VASP's atomic spheres", "nearest_atoms_of_the_replaced_atom_Å": {"Se": [2.54, 2.54, 2.54, 2.54]}, "by_charge": {"+1": {"nearest_atoms_Å": {"Se": [2.7, 2.71, 2.7, 2.71]}, "guest_off_its_site_Å": 0.02, "largest_move_of_a_host_atom_Å": 0.17, "the_cell's_moment_μB": 0, "highest_filled_orbital": {"eV": -0.48, "percent_on_the_guest": 1}, "lowest_empty_orbital": {"eV": 3.17, "percent_on_the_guest": 71}}}}, "HSE06": {"moments_and_shares": "Hirshfeld's and Voronoi's, in our DFT code", "nearest_atoms_of_the_replaced_atom_Å": {"Se": [2.54, 2.54, 2.54, 2.54]}, "by_charge": {"+1": {"nearest_atoms_Å": {"Se": [2.69, 2.69, 2.69, 2.69]}, "guest_off_its_site_Å": 0.01, "largest_move_of_a_host_atom_Å": 0.15, "the_cell's_moment_μB": 0, "highest_filled_orbital": {"eV": -0.51, "percent_on_the_guest": 0}, "lowest_empty_orbital": {"eV": 3.81, "percent_on_the_guest": 50}}}}, "DD-RSH-CAM": {"moments_and_shares": "Hirshfeld's and Voronoi's, in our DFT code", "nearest_atoms_of_the_replaced_atom_Å": {"Se": [2.53, 2.53, 2.53, 2.53]}, "by_charge": {"+1": {"no_atom_moved_in_this_functional": true, "nearest_atoms_Å": {"Se": [2.69, 2.69, 2.69, 2.69]}, "guest_off_its_site_Å": 0.02, "largest_move_of_a_host_atom_Å": 0.17, "the_cell's_moment_μB": 0, "highest_filled_orbital": {"eV": -0.5, "percent_on_the_guest": 1}, "lowest_empty_orbital": {"eV": 4.42, "percent_on_the_guest": 51}}}}}, "structure": {"host": {"relaxed_in": "r²SCAN", "relaxed_by": "our DFT code", "cell": {"a": 5.738}, "sites": [["Mg", "1a", 0, 0, 0], ["Zn", "3c", 0, 0.5, 0.5], ["Se", "4e", 0.2562, 0.2562, 0.2562]], "starting_structure": "an ordered model of a disordered alloy, made by putting other elements into a structure from the Materials Project or the Crystallography Open Database and relaxing it with the learned potential PET-OMat"}, "defect_in_r²SCAN": {"supercell_vectors_Å": [[-5.738, -5.738, 5.738], [-5.738, 5.738, 5.738], [-5.738, 0.0, -11.475]], "the_16_nearest_atoms_from_the_guest_by_charge_Å": {"+1": [["Se", 1.58, 1.55, 1.55], ["Se", -1.55, -1.58, 1.55], ["Se", -1.55, 1.55, -1.58], ["Se", 1.56, -1.57, -1.56], ["Zn", -2.91, 0.01, 2.9], ["Zn", 0.0, 2.92, 2.91], ["Zn", -2.91, 2.92, 0.0], ["Zn", 0.05, -2.93, 2.91], ["Zn", 2.92, 0.01, -2.92], ["Zn", -2.92, -2.93, -0.05], ["Zn", 2.94, -0.05, 2.91], ["Zn", -0.03, -2.92, -2.94], ["Zn", 0.03, 2.91, -2.94], ["Zn", -2.91, -0.03, -2.95], ["Zn", 2.93, -2.93, 0.02], ["Zn", 2.95, 2.92, -0.03]]}}}, "notes": {"on all the methods": ["Charges from +1 to −3 were calculated, in a supercell of 48 atoms whose images lie 9.9 Å apart. There, at one mean-value k-point, away from Γ, VASP relaxed 42 defect structures with PBEsol, and then, with r²SCAN, the best at each charge that the defect held. A relaxation stops, often at its first step in the second functional, once it is predicted to gain under 4 meV more in the first or 8 meV in the second (16 after its first step), and that gain is counted. One that runs out of steps may have up to 50 meV left. The size correction (after Kumagai and Oba) uses a static permittivity of 8.8. Of the structures in PBEsol, 16 began from random distortions, at charges of +1 and −1. Where PBEsol left other forms near the best there, the lowest few were relaxed in r²SCAN too. Last, seven in PBEsol began from the best structure of a nearby charge. That stage found no clearly lower state that is counted.", "Only the nearest neighbours are listed, so longer bonds may be left out.", "Every value leaves out spin–orbit coupling, which in r²SCAN narrows the host's gap by 0.12 eV (6%).", "The host was relaxed with its symmetry kept. On a coarser k-mesh that both codes took, VASP's gap with the supercell's PAW files differs from our DFT code's in HSE06 by −0.017 eV (−0.7%), and in DD-RSH-CAM by −0.040 eV (−1.2%).", "DD-RSH-CAM's share of exact exchange comes from the electronic permittivity in r²SCAN, and wasn't made self-consistent. Fitted to the screening in the random-phase approximation on r²SCAN's bands, its inverse range is 1.21 Å⁻¹.", "The search can still miss a lower structure. In 91 settled defects of a random sample, twelve further random starting structures at each charge that they held lowered the least energy at some Fermi level by over 0.1 eV in 11, in r²SCAN's first supercell. The median of those falls was 0.4 eV (17% of the gap), and the largest 1.9 eV. Counting unstable charges too, 27 of 424 states fell by over 0.1 eV. This record's values include no such further random structures.", "To scale any error here, 0.1 eV is 3.8% of this crystal's gap in HSE06. The tests and other runs of ours that the methods' notes cite mostly used earlier builds of the programs."], "on r²SCAN": ["Aligned by the mean electrostatic potential, HSE06's valence-band top lies 0.35 eV below r²SCAN's, and its conduction-band bottom 0.17 eV above r²SCAN's, whose gap is 2.12 eV with the supercell's settings. Unless it is said below, a deep level stays put while those edges move, so its depth changes by that edge's shift.", "With r²SCAN, VASP also relaxed the states that are stable or nearly so in a larger supercell, of 96 atoms whose images lie 14.1 Å apart, and corrected them likewise. That changed their energies by −0.02 eV at +1. The results include those changes, while the structures are the first cell's. Any other charge takes the change of the nearest one that was repeated. Counting from the valence-band top, the first cell alone gave (+1/0) shallow, about 0.028 eV from the conduction-band bottom by a hydrogen-like model.", "The level (+1/0) is shallow: no deeper state of its electron was found by a search that began in PBEsol, and a hydrogen-like model with a calculated band mass of 0.16 free-electron masses binds it by roughly 0.028 eV. No negative state was found to be stable in the gap (though the crossing (+1/−1) lies only 0.21 eV inside the conduction band).", "At a charge of +1, it has 4 Se at 2.71 Å, where Mg had 4 Se at 2.55 Å.", "At a charge of −1 it or the atoms near it can rearrange, but the best such structure that was found misses being stable by 0.45 eV where it comes nearest: it has 4 Se at 2.72 to 2.81 Å and 2 Zn at 3.02 Å, where Mg had 4 Se at 2.55 Å, and lies 0.3 Å off the site, and 2 Zn atoms have moved 1.0 Å towards the defect's site.", "These energies put the crystal 14 meV per atom above its competing phases of other formulas, which is within the functional's error, so it is taken as level with them, which narrows the chemical potentials' range or fixes them.", "With the Fermi level at the valence-band top, the formation energy is 8.98 eV at a charge of −2 and 12.04 eV at −3. By these runs those charges are never stable, and in a larger cell the defect may not keep them.", "With the Fermi level less than 0.49 eV above the valence-band top its energy is below zero, so it would form until it had pushed the Fermi level back.", "HSE06 often makes so wide a gap too narrow, by a few tenths of an eV or, in the widest, by over 2 eV, so levels may lie further from one edge or both than is given, and one just inside the true gap may be missed. The edges' error also passes into the formation energies of charged states, and of those with a shallow or localised carrier.", "The chemical potentials rest on energies at 0 K in r²SCAN, by our DFT code, of the elements, the host and any competing phases, each relaxed within its symmetry and searched for lower magnetic states in small cells. Those phases were picked from lists of known and predicted crystals by earlier calculations and learned potentials' estimates, so one may have been missed. Unmeasured cells that seem to be only the host with a little of the guest weren't counted."], "on HSE06": ["Our DFT code then relaxed the perfect cell and five of the defect's structures in HSE06, on the same lattice. The perfect cell's atoms hardly moved. The valence-band top and the gap of 2.64 eV are HSE06's by our DFT code for the crystal's own cell, whose atoms were relaxed likewise, but on a k-mesh and with its symmetry kept. That hardly changed the gap.", "At each structure's end our DFT code searched for a lower electronic state, with the net spin free. The atoms were held in that search, so it can miss a state that is lower only once they have moved. For the states that count it found none more than 0.03 eV lower.", "With r²SCAN, VASP also relaxed the states that are stable or nearly so in a larger supercell, of 96 atoms whose images lie 14.1 Å apart, and corrected them likewise. That changed their energies by −0.02 eV at +1. HSE06 wasn't run in that cell, and its energies at those charges are given the same changes. Any other charge takes the change of the nearest one that was repeated.", "As the Fermi level rises through the gap, the defect's charge goes from +1 to 0. (+1/0) is shallow: no deeper state of its electron was found, and a hydrogen-like model with a calculated band mass of 0.16 free-electron masses binds it by roughly 0.028 eV. No negative state was found to be stable in the gap (though the crossing (+1/−1) lies only 0.31 eV inside the conduction band).", "Counting from the valence-band top, the study from r²SCAN's energies, in the same gap, has (+1/0) shallow, about 0.028 eV from the conduction-band bottom by a hydrogen-like model.", "At a charge of +1, it has 4 Se at 2.69 Å, where Mg had 4 Se at 2.55 Å.", "At a charge of −1 it can rearrange, but the best such structure that was found misses being stable by 0.65 eV where it comes nearest: it has 4 Se at 2.70 to 2.79 Å and 2 Zn at 3.03 Å, where Mg had 4 Se at 2.55 Å, and lies 0.3 Å off the site, and 2 Zn atoms have moved 1.0 Å towards the defect's site.", "The defect's own relaxation in HSE06 gained 0.00 eV at +1, 0.01 eV at 0, 0.01 eV at −1, 0.03 eV at −2 and 0.03 eV at −3.", "A shallow level's depth isn't the hybrid's own, since the model takes the mass and permittivity that the study in r²SCAN used. HSE06 often makes so wide a gap too narrow, by a few tenths of an eV or, in the widest, by over 2 eV, so levels may lie further from one edge or both than is given, and one just inside the true gap may be missed."], "on DD-RSH-CAM": ["Our DFT code then relaxed the perfect cell and five of the defect's structures in DD-RSH-CAM, on the same lattice. The perfect cell's atoms moved by up to 0.02 Å, which gained 0.03 eV, and the defect's structures were given the same moves beforehand. The valence-band top and the gap of 3.37 eV are DD-RSH-CAM's by our DFT code for the crystal's own cell, whose atoms were relaxed likewise, but on a k-mesh and with its symmetry kept. That widened the gap by 0.01 eV. DD-RSH-CAM's share of exact exchange falls from 100% at short range to 17% at long range, which is the inverse of the crystal's electronic permittivity, and is half way between at 0.4 Å.", "At each structure's end our DFT code searched for a lower electronic state, with the net spin free. The atoms were held in that search, so it can miss a state that is lower only once they have moved. For the states that count it found none more than 0.03 eV lower.", "With r²SCAN, VASP also relaxed the states that are stable or nearly so in a larger supercell, of 96 atoms whose images lie 14.1 Å apart, and corrected them likewise. That changed their energies by −0.02 eV at +1. DD-RSH-CAM wasn't run in that cell, and its energies at those charges are given the same changes. Any other charge takes the change of the nearest one that was repeated.", "As the Fermi level rises through the gap, the defect's charge goes from +1 to 0. (+1/0) is shallow: no deeper state of its electron was found, and a hydrogen-like model with a calculated band mass of 0.16 free-electron masses binds it by roughly 0.028 eV. No negative state was found to be stable in the gap (though the crossing (+1/−1) lies only 0.06 eV inside the conduction band).", "Counting from the valence-band top, the study from r²SCAN's energies, in HSE06's gap of 2.6 eV, has (+1/0) shallow, about 0.028 eV from the conduction-band bottom by a hydrogen-like model.", "At a charge of +1, it has 4 Se at 2.69 Å, where Mg had 4 Se at 2.53 Å.", "At a charge of −1 it can rearrange, but the best such structure that was found misses being stable by 0.15 eV where it comes nearest: it has 4 Se at 2.69 to 2.81 Å and 2 Zn at 3.06 Å, where Mg had 4 Se at 2.53 Å, and lies 0.3 Å off the site, and 2 Zn atoms have moved 0.9 Å towards the defect's site.", "The defect's own relaxation in DD-RSH-CAM gained 0.00 eV at +1, 0.01 eV at 0, 0.04 eV at −1, 0.08 eV at −2 and 0.08 eV at −3.", "A shallow level's depth isn't the hybrid's own, since the model takes the mass and permittivity that the study in r²SCAN used."]}, "run_times": ["HSE06 single point, with a search for lower states, in our DFT code (48 atoms): 113 s on 8 vCPUs (AMD EPYC).", "HSE06 relaxation, with a search for lower states, in our DFT code, 6 runs (48 atoms): 54 to 751 s each on 8 vCPUs (AMD EPYC, Intel Xeon).", "HSE06 band edges of the host in our DFT code (8 atoms): 8 s on 16 vCPUs (AMD EPYC).", "HSE06 relaxation of the host's own cell in our DFT code (8 atoms): 14 s on 8 vCPUs (AMD EPYC).", "HSE06 band edges of the host in our DFT code (8 atoms): 13 s on 8 vCPUs (AMD EPYC).", "DD-RSH-CAM single point, with a search for lower states, in our DFT code (48 atoms): 151 s on 8 vCPUs (AMD EPYC).", "DD-RSH-CAM relaxation, with a search for lower states, in our DFT code, 6 runs (48 atoms): 108 to 1,293 s each on 8 vCPUs (AMD EPYC, Intel Xeon).", "DD-RSH-CAM band edges of the host in our DFT code (8 atoms): 13 s on 16 vCPUs (AMD EPYC).", "DD-RSH-CAM relaxation of the host's own cell in our DFT code (8 atoms): 32 s on 8 vCPUs (Intel Xeon).", "DD-RSH-CAM band edges of the host in our DFT code (8 atoms): 18 s on 8 vCPUs (Intel Xeon).", "HSE06 single point of a reference in our DFT code, 2 runs (2 atoms): 17 to 20 s each on 8 vCPUs (AMD EPYC).", "r²SCAN single point, with a search for lower states, in our DFT code, 2 runs (48 atoms): 40 to 58 s each on 8 vCPUs (AMD EPYC, Intel Xeon).", "r²SCAN single point of a reference in our DFT code, 2 runs (2 atoms): 3 to 9 s each on 8 vCPUs (AMD EPYC)."]}